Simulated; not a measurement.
{"formula": "Rh3In2Se2", "space_group": "R-3m", "property": "optical response and colour of a metal", "method": {"name": "r²SCAN", "program": "dft", "known_error": "In our tests on 21 metals, its reflectance near 633 nm missed the measured one by 4 percentage points in the median, but by 19 to 28 in copper, TiN and AuAl₂, and in an earlier test by 38 in VN."}, "notes": ["The spectrum is that of independent particles, without local fields or spin–orbit coupling. The free electrons' damping isn't calculated, but taken as 0.1 eV. The transitions between bands are smeared by 0.1 eV, and their lifetimes, which would smooth peaks and dips, are left out.", "A reflectance is a flat surface's at normal incidence, and the colour is that of its mirror reflection in daylight. They and ε are means over polarisations. The film is free-standing and has that mean ε, and the sunlight is AM1.5G. The sphere is far smaller than the wavelength, and a value for a range is a mean over photon energy. The dip is the lowest clear local minimum from 390 to 750 nm, and its place is only rough.", "The lowest plasmon is taken as the first energy at which ε₁ rises through zero with an ε₂ under 2, or under 5 if that zero is sharp. The strongest peak of energy loss can lie far higher. Over 8 eV ε₁ often grazes zero, so the plasmon can be many eV wide, and another zero could have counted. Its energy hasn't been tested against measurement."], "structure": {"cell": {"a": 5.677, "c": 14.122}, "sites": [["Rh", "9d", 0.5, 0, 0.5], ["In", "3a", 0, 0, 0], ["In", "3b", 0, 0, 0.5], ["Se", "6c", 0, 0, 0.2902]], "relaxed_in": "r²SCAN", "starting_structure": "a calculated one, made by putting other elements into a structure from the Materials Project or the Crystallography Open Database and relaxing it with the learned potential PET-OMat"}, "values": {"unscreened_plasma_energy_of_free_electrons_eV": 2.98, "least_unscreened_plasma_energy_over_polarisations_eV": 2.84, "polarisation_of_plasmon_and_onset": "along c", "lowest_plasmon_eV": 14.44, "interband_onset_eV": 0.39, "reflectance_percent": {"450 nm": 40, "550 nm": 46, "633 nm": 48, "650 nm": 50}, "permittivity_at_633_nm": {"ε1": 0.42, "ε2": 14}, "dip_in_reflectance": {"wavelength_nm": 430, "reflectance_percent": 38}, "interband_ε2": {"0.5 eV": 12, "0.75 eV": 13, "1 eV": 25, "1.25 eV": 26, "1.5 eV": 27, "2 eV": 14, "3 eV": 11, "5 eV": 7.4}, "colour_CIELAB": {"L*": 73, "a*": -2, "b*": 5, "C*": 5}, "sunlight_absorbed_by_an_opaque_piece_percent": 51, "daylight_through_a_10_nm_film_percent": 32, "width_of_hyperbolic_range_eV": 0.0, "absorption_of_a_small_sphere_in_water_um2_per_um3": {"400 to 700 nm": 15, "700 to 1350 nm": 4.3}, "mean_interband_ε2_from_800_to_2500_nm": 21}, "ground_state": {"method": "r²SCAN", "program": "dft", "energy_above_hull_meV_per_atom": 7, "magnetic_order": "none"}, "notes_on_the_results": {"notes": ["The free electrons' plasma energy is 2.98 eV (2.8 across c and 3.3 along c). The plasmon is given for light polarised along c, where the crystal conducts best. That polarisation's ε₁ first rises through zero at 0.60 eV, but with an ε₂ of 10 that is too damped to count as a plasmon. The lowest zero that is sharp, or has little loss, is the plasmon at 14.44 eV.", "Up to 8 eV, the mean ε₂ of the transitions between bands has local peaks of 27 at 1.5 eV and 13 at 3.4 eV. For light polarised along c, the ε₂ of the transitions between bands first reaches 1 at 0.39 eV. A clear window, in which it stays under 1 just above the plasmon, is looked for only where the plasmon lies under 5 eV.", "At 633 nm, by axis, ε is −1.9 + 16i across c and 5.1 + 11i along c. Depending on the polarisation, it reflects 53% across c and 38% along c, a contrast of 15 points.", "The absorption of a small sphere of it in water has no strong, clear peak between 0.5 and 5 eV, but rises to 61 μm² per μm³ by 5 eV. The sphere's plasmon needs ε₁ near −3.5 and a small ε₂.", "From 3.95 eV to 4.43 eV, ε₁ is negative for one polarisation and positive for another, and that is the widest of several such stretches. But to count as hyperbolic it has to be larger in size than ε₂ in both, and no such range is 0.05 eV wide. Within that stretch it comes nearest at 4.28 eV, where ε is −0.54 + 9.0i across c and 2.0 + 14i along c."]}, "run_times": {"this_property": ["r²SCAN single point with independent-particle optics (7 atoms, 448 k-points, 109 bands, k·p interpolation between the k-points): 56 s on 4 vCPUs (AMD EPYC)."]}}